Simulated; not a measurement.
{"formula": "Sr3RhAg2", "space_group": "Pnma", "property": "Bader charges", "method": {"name": "r²SCAN, with Bader's analysis of the density", "program": "our DFT code", "known_error": "In our tests on over 100 crystals, our DFT code's and VASP's mean charges of an element differed by 0.01 e in the median, and by about 0.3 e at most, in perchlorates, where our DFT code's match a calculation with all the electrons."}, "notes": ["Sites are numbered by element in the order of the structure's list, and are given only where an element's atoms differ by 0.05 e or more.", "A Bader charge is not an oxidation state: in a salt it's usually smaller, and in an alloy it also counts how the atoms share the space.", "Our own script averages the atoms' charges, and gives any maximum of the density on a bond between two like atoms of a non-metal or metalloid to those atoms.", "Electrons between the atoms, as in an electride, count as an atom's unless the density has a maximum there."], "structure": {"cell": {"a": 12.766, "b": 4.489, "c": 12.638}, "sites": [["Sr", "4c", 0.0503, 0.25, 0.13], ["Sr", "4c", 0.2305, 0.25, 0.7952], ["Sr", "4c", 0.3873, 0.25, 0.0492], ["Rh", "4c", 0.1245, 0.25, 0.3707], ["Ag", "4c", 0.3006, 0.25, 0.4932], ["Ag", "4c", 0.4859, 0.25, 0.811]], "relaxed_in": "r²SCAN", "starting_structure": "a calculated one from the Alexandria database"}, "values": {"mean_charges_e": {"Sr": 1.28, "Rh": -1.36, "Ag": -1.23}, "charges_of_unlike_sites_e": {"Ag1": -1.38, "Ag2": -1.08}, "mean_basin_volumes_Å3": {"Sr": 23.0, "Rh": 31.4, "Ag": 40.3}}, "ground_state": {"method": "r²SCAN", "program": "our DFT code", "energy_above_hull_meV_per_atom": 16, "magnetic_order": "none"}, "run_times": {"this_property": ["Our DFT code, r²SCAN single point with Bader charges (24 atoms, 126 k-points): 55 s on 16 vCPUs (Intel Xeon)."]}}